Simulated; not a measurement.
{"formula": "LaScAu", "space_group": "P4/nmm", "property": "plasma frequency and Fermi velocity", "method": {"name": "r²SCAN", "program": "The DFT code and BoltzTraP2 26.3.1", "known_error": "In our tests on 28 metals, its plasma frequencies missed the measured ones by 13% in the median and were mostly too high, most of all in the magnets Fe and FeSn, at 1.7 and 2.6 times the measured."}, "notes": ["BoltzTraP2 interpolated the bands from 840 irreducible k-points. The sums over the Fermi surface are at 300 K, without spin–orbit coupling. The plasma frequency is Drude's, unscreened. All electrons are taken to have one mean free path λ, which isn't calculated. Correlations that make electrons heavier are left out."], "values": {"plasma_frequency_eV": 3.59, "rms_fermi_velocity_1e5_m_per_s": 3.88, "resistivity_times_mean_free_path_1e-16_ohm_m2": 15.6, "lowest_plasma_frequency_eV": 3.11, "highest_plasma_frequency_eV": 4.41, "resistivity_times_mean_free_path_along_best_axis_1e-16_ohm_m2": 11.5, "resistivity_times_mean_free_path_along_worst_axis_1e-16_ohm_m2": 18.9}, "structure": {"origin_choice": 2, "cell": {"a": 4.737, "c": 7.09}, "sites": [["La", "2c", 0.25, 0.25, 0.3784], ["Sc", "2a", 0.75, 0.25, 0], ["Au", "2c", 0.25, 0.25, 0.7938]], "relaxed_in": "r²SCAN", "starting_structure": "a calculated one from the Open Quantum Materials Database"}, "ground_state": {"method": "r²SCAN", "program": "dft", "energy_above_hull_meV_per_atom": 0, "magnetic_order": "none"}, "notes_on_the_results": {"notes": ["The plasma frequency is 3.11 eV in the ab plane and 4.41 along c, with a root mean square of 3.59. On their own k-mesh, these sums have 0.87 states per eV and atom at the Fermi level.", "The resistivity times λ is 18.9 × 10⁻¹⁶ Ω m² in the ab plane and 11.5 along c, with a harmonic mean of 15.6."]}, "run_times": {"this_property": ["r²SCAN single point with band energies, 2 runs (6 atoms, 294 k-points): 24 s (bands at 60 k-points) and 29 s (bands at 135 k-points) on 4 vCPUs (AMD EPYC).", "r²SCAN single point with band energies, 5 runs (6 atoms, 294 k-points): from 12 s to 18 s (both of those: bands at 320 k-points) on 16 vCPUs (AMD EPYC), summing to 73 s.", "BoltzTraP2, band interpolation and Boltzmann transport, 4 runs (6 atoms, 5 bands): from 4 s (60 irreducible k-points) to 8 s (840 irreducible k-points) on 4 vCPUs (AMD EPYC), summing to 21 s.", "Together these used 24 vCPU-minutes."]}}